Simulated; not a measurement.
{"formula": "VFe2Ir5", "space_group": "Fmm2", "property": "magnetic moments under pressure", "method": {"name": "r²SCAN, from cells of slightly less and more volume with the shape and atoms relaxed, at 0 K", "program": "dft", "known_error": "In our tests of r²SCAN on three strongly magnetic metals, the net moment's fall with pressure was within 12% of the measured one in two of them, but three times too small in YFe₂, and in 29 crystals whose d ln m/d ln V was 1 or more, another meta-GGA found no magnetic order in half, and typically differed by a factor of two in the rest."}, "notes": ["The values leave out spin–orbit coupling.", "The remaining notes are on the crystal's structure and ground state.", "r²SCAN puts the magnetic metals Cr, Fe and Co too low in energy beside many of their compounds, so one that has been made can seem unstable, most of all where that element is among its competing phases.", "r²SCAN can give a metal moments that are too large, or that the real one lacks, and can choose the wrong order."], "structure": {"cell": {"a": 5.444, "b": 8.584, "c": 9.286}, "sites": [["V", "4a", 0, 0, 0], ["Fe", "8c", 0, 0.2471, 0.3278], ["Ir", "4a", 0, 0, 0.4992], ["Ir", "8b", 0.25, 0.25, 0.0783], ["Ir", "8d", 0.249, 0, 0.757]], "relaxed_in": "r²SCAN", "starting_structure": "a calculated one from the Alexandria database"}, "values": {"log_moment_slope_with_log_volume": 1.07, "hydrostatic_bulk_modulus_GPa": 286}, "ground_state": {"method": "r²SCAN", "program": "dft", "energy_above_hull_meV_per_atom": 107, "magnetic_order": "antiferromagnetic"}, "notes_on_the_results": {"notes": ["With 2% less and more volume (steps of 0.02 in ln V), and the shape and atoms relaxed, in the same magnetic order, the pressure changes by +5.99 and −5.45 GPa, which is a bulk modulus of 286 GPa. Each 1% of volume changes a by 0.34%, b by 0.33% and c by 0.33%.", "The integral of the spin density's size, which is 0.95 μB per atom, changes by −2.13% when squeezed and by +2.16% when stretched, so d ln m/d ln V is 1.07."]}, "run_times": {"this_property": ["r²SCAN relaxation in a fixed cell, 6 runs (16 atoms, 448 k-points, spin-polarised): from 85 s (2 steps) to 3.9 min (5 steps) on 16 vCPUs (Intel Xeon), summing to 14 min."]}}